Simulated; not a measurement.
{"formula": "LaCr(PO4)2", "space_group": "P-3", "property": "phonon spectrum", "method": {"name": "harmonic phonons by finite displacements in r²SCAN+U", "program": "The DFT code for the forces and phonopy 4.13 for the interpolation, with our own scripts for the force constants and sums", "known_error": "In our tests of r²SCAN on magnetic insulators, mostly with a U, the highest optical frequency at Γ, without any longitudinal shift, was typically 1% from the measured one and at worst 35% (17 crystals), and the entropy, which lacks the spins' part, up to 22% too low (4)."}, "notes": ["The force constants are from frozen waves at 4 distinct wavevectors, on a superlattice that is at least 9 Å across.", "The LO–TO splitting is from Born charges and ε∞ found by perturbation theory with PBEsol+U, on the crystal as relaxed in PBEsol+U, with a U of 2.8 eV on Cr, so the longitudinal modes and the highest frequency are less sure than the rest.", "The optical frequencies at Γ are without the shift of the longitudinal modes.", "On a superlattice under 10 Å across the displacements may be off by 5% or more, since it has few of the long waves on which they rest.", "The sums over the modes are given whether or not the crystal survives to each temperature, and leave out anharmonicity, thermal expansion and the spins' part.", "An instability between the calculated wavevectors could be missed, as could a weak one to a uniform strain.", "The Debye temperature is that of a Debye spectrum with the same mean frequency, and can lie far from the usual one, which rests on the sound waves.", "The dispersion's lines are in the reciprocal axes of the conventional cell, and run from Γ up to the wave that doubles the primitive cell. A point with * is interpolated, which is least sure for the lowest branches, and can make a real mode imaginary. At ζ = 0 the longitudinal modes have their shift for that direction. On a superlattice under 10 Å across, a low mode with * can be off by half or more, as one was in our test of HfVGe.", "The remaining notes are on the crystal's structure and ground state.", "In our tests on oxides, the gap in r²SCAN with a U missed measured ones by 0.5 eV on average, and was about as often too wide as too narrow.", "r²SCAN+U can choose the wrong magnetic order, or give one to a crystal that really has none."], "caution": "The crystal's structure or ground state is in some doubt; see the notes after the results.", "structure": {"cell": {"a": 4.886, "c": 6.914}, "sites": [["La", "1a", 0, 0, 0], ["Cr", "1b", 0, 0, 0.5], ["P", "2d", "1/3", "2/3", 0.2526], ["O", "2d", "1/3", "2/3", 0.0306], ["O", "6g", 0.0743, 0.3374, 0.3174]], "relaxed_in": "r²SCAN+U (U = 1 eV on Cr)", "starting_structure": "a calculated one from the Alexandria database"}, "values": {"has_imaginary_modes": false, "highest_frequency_cm-1": 1185, "optical_frequencies_at_gamma_cm-1": [71, 71, 146, 146, 163, 163, 173, 207, 257, 279, 279, 327, 327, 327, 432, 432, 442, 442, 444, 536, 575, 603, 603, 611, 611, 1008, 1010, 1029, 1029, 1035, 1053, 1053, 1107], "highest_longitudinal_frequency_at_gamma_cm-1": 1152, "frequencies_at_zone_boundary_cm-1": {"A": [32, 32, 102, 102, 113, 113, 144, 145, 193, 193, 231, 237, 237, 262, 320, 355, 355, 432, 432, 437, 437, 464, 576, 587, 595, 595, 618, 618, 1005, 1014, 1031, 1031, 1052, 1052, 1110, 1118], "L": [42, 95, 96, 124, 137, 152, 178, 185, 190, 231, 243, 257, 281, 289, 305, 324, 355, 397, 409, 420, 422, 477, 536, 552, 600, 611, 623, 651, 1000, 1002, 1035, 1045, 1048, 1060, 1072, 1169], "M": [49, 78, 103, 128, 144, 152, 152, 191, 205, 215, 244, 268, 271, 294, 320, 322, 341, 397, 398, 429, 444, 455, 543, 550, 591, 625, 629, 642, 1001, 1001, 1036, 1047, 1048, 1056, 1065, 1185]}, "dispersion_cm-1": {"(ζ, 0, 0)": {"ζ = 0": [0, 0, 0, 71, 128, 146, 146, 163, 165, 173, 207, 257, 279, 279, 327, 327, 381, 432, 442, 442, 444, 446, 536, 575, 603, 603, 611, 625, 1008, 1010, 1029, 1035, 1053, 1053, 1107, 1152], "ζ = 1/4*": [45, 68, 92, 100, 146, 151, 162, 166, 188, 195, 212, 259, 261, 281, 310, 342, 380, 402, 425, 436, 439, 453, 535, 565, 592, 618, 629, 630, 1004, 1006, 1034, 1039, 1051, 1060, 1080, 1173], "ζ = 1/2": [49, 78, 103, 128, 144, 152, 152, 191, 205, 215, 244, 268, 271, 294, 320, 322, 341, 397, 398, 429, 444, 455, 543, 550, 591, 625, 629, 642, 1001, 1001, 1036, 1047, 1048, 1056, 1065, 1185]}, "(ζ, ζ, 0)": {"ζ = 0": [0, 0, 0, 71, 128, 146, 146, 163, 165, 173, 207, 257, 279, 279, 327, 327, 381, 432, 442, 442, 444, 446, 536, 575, 603, 603, 611, 625, 1008, 1010, 1029, 1035, 1053, 1053, 1107, 1152], "ζ = 1/3*": [54, 78, 78, 121, 175, 175, 192, 192, 214, 227, 227, 250, 276, 276, 289, 339, 370, 370, 416, 421, 421, 460, 544, 544, 605, 631, 632, 632, 998, 998, 1043, 1043, 1056, 1064, 1064, 1176], "ζ = 1/2": [49, 78, 103, 128, 144, 152, 152, 191, 205, 215, 244, 268, 271, 294, 320, 322, 341, 397, 398, 429, 444, 455, 543, 550, 591, 625, 629, 642, 1001, 1001, 1036, 1047, 1048, 1056, 1065, 1185]}, "(0, 0, ζ)": {"ζ = 0": [0, 0, 0, 71, 71, 146, 146, 163, 163, 207, 225, 260, 279, 279, 327, 327, 327, 432, 432, 442, 442, 461, 575, 582, 603, 603, 611, 611, 1008, 1011, 1029, 1029, 1053, 1053, 1107, 1111], "ζ = 1/4*": [37, 37, 75, 75, 78, 132, 132, 179, 179, 189, 229, 258, 258, 261, 323, 343, 343, 432, 432, 440, 440, 463, 575, 585, 598, 598, 615, 615, 1006, 1013, 1030, 1030, 1053, 1053, 1108, 1115], "ζ = 1/2": [32, 32, 102, 102, 113, 113, 144, 145, 193, 193, 231, 237, 237, 262, 320, 355, 355, 432, 432, 437, 437, 464, 576, 587, 595, 595, 618, 618, 1005, 1014, 1031, 1031, 1052, 1052, 1110, 1118]}}, "density_of_states": {"bin_width_cm-1": 100, "percent_of_modes": [8, 17, 15, 10, 12, 7, 9, 0, 0, 2, 17, 3]}, "mean_frequency_cm-1": 488, "mean_frequency_by_element_cm-1": {"La": 103, "Cr": 334, "P": 651, "O": 515}, "debye_temperature_of_the_mean_frequency_K": 936, "widest_gap_cm-1": 344, "branch_groups": [{"branches": 22, "range_cm-1": [0, 477], "kinetic_energy_percent": {"O": 64, "La": 14, "Cr": 12}}, {"branches": 6, "range_cm-1": [534, 652], "kinetic_energy_percent": {"O": 69, "P": 26}}, {"branches": 2, "range_cm-1": [996, 1014], "kinetic_energy_percent": {"O": 96}}, {"branches": 6, "range_cm-1": [1029, 1185], "kinetic_energy_percent": {"O": 62, "P": 38}}], "zero_point_energy_meV_per_atom": 90.8, "vibrational_free_energy_meV_per_atom": {"50 K": 91, "100 K": 89, "200 K": 81, "298 K": 67, "600 K": -8, "1000 K": -159}, "vibrational_entropy_J_per_K_mol_atoms": {"50 K": 1.3, "100 K": 4.4, "200 K": 11.0, "298 K": 16.8, "600 K": 30.2, "1000 K": 41.8}, "isochoric_heat_capacity_J_per_K_mol_atoms": {"50 K": 2.6, "100 K": 6.7, "200 K": 12.6, "298 K": 16.3, "600 K": 21.5, "1000 K": 23.5}, "isochoric_specific_heat_at_298_K_J_per_g_K": 0.514, "mean_on_site_force_constant_N_per_m": {"La": 126, "Cr": 409, "P": 1021, "O": 353}, "rms_displacement_along_one_axis_at_298_K_Å": {"La": 0.099, "Cr": 0.062, "P": 0.065, "O": 0.093}, "rms_displacement_along_one_axis_at_0_K_Å": {"La": 0.039, "Cr": 0.036, "P": 0.039, "O": 0.058}, "rms_displacement_by_axis_at_298_K_Å": {"La": {"c": 0.067, "perpendicular to c": 0.112}, "Cr": {"c": 0.062, "perpendicular to c": 0.061}, "P": {"c": 0.068, "perpendicular to c": 0.064}, "O": {"c": 0.094, "perpendicular to c": 0.093}}}, "ground_state": {"method": "r²SCAN+U", "program": "dft", "energy_above_hull_meV_per_atom": 21, "magnetic_order": "ferromagnetic", "kind_of_order_is_decided_in_this_method": false}, "notes_on_the_results": {"notes": ["The zone's boundary is listed only where a wave doubles the cell. The softest mode there has 72% of its kinetic energy on La and 25% on O, and moves the atoms mostly perpendicular to c. La moves furthest.", "The forces are those of its calculated ferromagnetic order at 0 K.", "The remaining notes are on the crystal's structure and ground state.", "The magnetic order is undecided, since the lowest states are too close to rank with confidence.", "The gap depends on the order: in r²SCAN+U and on the same k-points, another state, with opposed spins and no net moment, has a gap that is 0.13 eV wider."]}, "run_times": {"this_property": ["r²SCAN+U single point (12 atoms, 96 k-points, spin-polarised): 16 s on 4 vCPUs (Intel Xeon).", "r²SCAN+U single point, 59 runs (spin-polarised): from 7 s (12 atoms, 96 k-points) to 61 s (24 atoms, 48 k-points) on 16 vCPUs, summing to 23 min.", "PBEsol+U single point, 2 runs (12 atoms, spin-polarised): 10 s (288 k-points) and 18 s (81 k-points) on 4 vCPUs.", "PBEsol+U relaxation (12 atoms, 81 k-points, spin-polarised, 7 steps): 18 s on 4 vCPUs (AMD EPYC).", "PBEsol+U single point with band energies, 2 runs (12 atoms, 288 k-points, spin-polarised): 9 s (bands at 91 k-points) and 13 s (bands at 67 k-points) on 16 vCPUs (AMD EPYC).", "PBEsol+U single point with band energies (12 atoms, 288 k-points, bands at 15 k-points, spin-polarised): 17 s on 4 vCPUs (AMD EPYC).", "PBEsol+U DFPT permittivity and Born charges with their ground state (12 atoms, 81 k-points, further k-points of its own for the field's response, spin-polarised): 15 s on 16 vCPUs (Intel Xeon).", "phonopy, phonon spectrum and thermal properties from given force constants (12 atoms): 15 s on 4 vCPUs (Intel Xeon).", "phonopy, phonon density of states from given force constants (12 atoms): 8 s on 4 vCPUs (Intel Xeon).", "phonopy, phonon dispersion from given force constants (12 atoms): 1 s on 4 vCPUs (Intel Xeon).", "Together these used 6.3 vCPU-hours."]}}